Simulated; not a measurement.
{"formula": "Ge3SbSe6", "space_group": "P2_1/m", "property": "Mössbauer parameters", "of": {"nucleus": "121Sb"}, "method": {"name": "r²SCAN+rVV10", "program": "dft", "known_error": "In our tests its isomer shifts missed 16 measured ones by 0.5 mm/s on average, and its quadrupole couplings missed 83 measured ones of various elements, three of them Sb's, by 10% in the median."}, "notes": ["The parameters are for atoms at rest. Velocities are for the γ ray of 37.13 keV. The coupling is eQVzz, for the ground level's tabulated quadrupole moment Q of −543 mb (Stone, IAEA, INDC(NDS)-0833, 2021).", "The isomer shift is against InSb, from the density at the nucleus by a straight line that is fitted to the measured shifts of 16 sites. In our tests that line put InSb itself at +0.47 mm/s, and not at zero. How well it ranks similar crystals hasn't been tested.", "Spin–orbit coupling is left out, which can move the gradients at and beside Sb. In our tests it moved some heavy elements' by next to nothing, and Bi's in Bi₂Se₃ by over half."], "values": {"sites": {"Sb": {"isomer_shift_mm_per_s": -5.35, "quadrupole_coupling_mm_per_s": 6.05, "Vzz_1e21_V_per_m2": -13.8, "asymmetry": 0.4, "Vzz_axis": "at 53° to its shortest bond (to Se)"}}}, "structure": {"cell": {"a": 11.3, "b": 3.665, "c": 12.692, "beta": 106.16}, "sites": [["Ge", "2e", 0.068, 0.25, 0.3678], ["Ge", "2e", 0.4198, 0.25, 0.8839], ["Ge", "2e", 0.6432, 0.25, 0.5455], ["Sb", "2e", 0.8445, 0.25, 0.0407], ["Se", "2e", 0.2713, 0.25, 0.3121], ["Se", "2e", 0.3969, 0.25, 0.0735], ["Se", "2e", 0.4426, 0.25, 0.5996], ["Se", "2e", 0.7418, 0.25, 0.2067], ["Se", "2e", 0.8466, 0.25, 0.4928], ["Se", "2e", 0.9948, 0.25, 0.8601]], "relaxed_in": "r²SCAN+rVV10", "starting_structure": "a calculated one from the Alexandria database"}, "ground_state": {"method": "r²SCAN+rVV10", "program": "dft", "energy_above_hull_meV_per_atom": 107, "magnetic_order": "none"}, "notes_on_the_results": {"notes": ["By Löwdin's projections, Sb's valence shell holds 1.86 s and 2.55 p electrons, of which the p orbital along the axis of Vzz holds 0.93 electrons, and the two across it 0.81 each on average. These counts move charge from anions to cations, so they compare only between sites with like neighbours, and to about 0.03 electron. In our tests an imbalance of under 0.2 electron followed the gradient poorly. In a few test crystals an s electron was worth about −19 mm/s of shift, and a p electron +1."]}, "run_times": {"this_property": ["r²SCAN+rVV10 single point with electric field gradients, 2 runs (20 atoms): 34 s (180 k-points) and 63 s (378 k-points) on 16 vCPUs (AMD EPYC).", "r²SCAN+rVV10 single point (20 atoms, 180 k-points): 48 s on 16 vCPUs (AMD EPYC).", "Together these used 39 vCPU-minutes."]}}